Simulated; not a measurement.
{"formula": "CaInGaSn", "space_group": "Pmmm", "property": "plasma frequency and Fermi velocity", "method": {"name": "r²SCAN", "program": "The DFT code and BoltzTraP2 26.3.1", "known_error": "In our tests on 28 metals, its plasma frequencies missed the measured ones by 13% in the median and were mostly too high, most of all in the magnets Fe and FeSn, at 1.7 and 2.6 times the measured."}, "notes": ["BoltzTraP2 interpolated the bands from 12996 irreducible k-points. The sums over the Fermi surface are at 300 K, without spin–orbit coupling. The plasma frequency is Drude's, unscreened. All electrons are taken to have one mean free path λ, which isn't calculated. Correlations that make electrons heavier are left out.", "The remaining notes are on the crystal's structure and ground state.", "r²SCAN puts grey tin, the reference for Sn, about 0.1 eV per atom too far below white tin, the metal (against the real difference in Mehl et al., arXiv:2010.07168). So a metal's formation energy can be about 0.1 eV too high for each Sn atom, as our fit to measured intermetallics also finds, with a wide scatter. That changes its energy above the hull only where elemental Sn is a competing phase."], "values": {"plasma_frequency_eV": 7.21, "rms_fermi_velocity_1e5_m_per_s": 11.1, "resistivity_times_mean_free_path_1e-16_ohm_m2": 11.0, "lowest_plasma_frequency_eV": 6.32, "highest_plasma_frequency_eV": 7.95, "resistivity_times_mean_free_path_along_best_axis_1e-16_ohm_m2": 9.26, "resistivity_times_mean_free_path_along_worst_axis_1e-16_ohm_m2": 13.9}, "structure": {"cell": {"a": 4.425, "b": 4.627, "c": 4.733}, "sites": [["Ca", "1a", 0, 0, 0], ["In", "1g", 0, 0.5, 0.5], ["Ga", "1f", 0.5, 0.5, 0], ["Sn", "1d", 0.5, 0, 0.5]], "relaxed_in": "r²SCAN", "starting_structure": "a calculated one from the Alexandria database"}, "ground_state": {"method": "r²SCAN", "program": "dft", "energy_above_hull_meV_per_atom": 109, "magnetic_order": "none"}, "notes_on_the_results": {"notes": ["The plasma frequency is 7.95 eV along a, 7.28 along b and 6.32 along c, with a root mean square of 7.21. On their own k-mesh, these sums have 0.39 states per eV and atom at the Fermi level.", "The resistivity times λ is 9.26 × 10⁻¹⁶ Ω m² along a, 10.9 along b and 13.9 along c, with a harmonic mean of 11.0."]}, "run_times": {"this_property": ["r²SCAN single point with band energies, 7 runs (4 atoms, 432 k-points): from 9 s (bands at 144 k-points) to 21 s (bands at 320 k-points) on 4 vCPUs (AMD EPYC), summing to 1.8 min.", "r²SCAN single point with band energies, 7 runs (4 atoms, 432 k-points): from 9 s (bands at 896 k-points) to 23 s (bands at 4,332 k-points) on 16 vCPUs (AMD EPYC), summing to 2.1 min.", "BoltzTraP2, band interpolation and Boltzmann transport, 4 runs (4 atoms, 3 bands): from 7 s (144 irreducible k-points) to 31 s (2,310 irreducible k-points) on 4 vCPUs (AMD EPYC), summing to 55 s.", "BoltzTraP2, band interpolation and Boltzmann transport, 2 runs (4 atoms, 3 bands): 2.4 min (6,300 irreducible k-points) and 17 min (12,996 irreducible k-points) on 32 vCPUs.", "Together these used 11 vCPU-hours."]}}